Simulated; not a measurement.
{"formula": "La2Pd3Ga4Al", "space_group": "P-4m2", "property": "electric field gradients and quadrupole couplings", "method": {"name": "r²SCAN", "program": "our DFT code", "known_error": "In our tests on 74 crystals, 83 quadrupole couplings of various elements lay typically 10% from the measured ones, and within 25% four times in five, though small ones can be far off."}, "notes": ["The gradients are for atoms at rest. Vzz is the tensor's principal value of largest size. A coupling is the size of eQVzz/h, for the isotope's tabulated quadrupole moment Q (Stone, IAEA, INDC(NDS)-0833, 2021). A site's number counts its element's sites in the structure's order."], "caution": "Some of these results are doubtful; see the notes after them.", "structure": {"cell": {"a": 4.308, "c": 10.654}, "sites": [["La", "2g", 0, 0.5, 0.2551], ["Pd", "1a", 0, 0, 0], ["Pd", "2g", 0, 0.5, 0.6268], ["Ga", "1c", 0.5, 0.5, 0.5], ["Ga", "1d", 0, 0, 0.5], ["Ga", "2g", 0, 0.5, 0.863], ["Al", "1b", 0.5, 0.5, 0]], "relaxed_in": "r²SCAN", "starting_structure": "a calculated one from the Alexandria database"}, "values": {"sites": {"La": {"Vzz_1e21_V_per_m2": 6.54, "asymmetry": 0.21, "isotope": "139La", "quadrupole_coupling_size_MHz": 32.6, "highest_NQR_line_MHz": 6.95}, "Pd1": {"Vzz_1e21_V_per_m2": null}, "Pd2": {"Vzz_1e21_V_per_m2": 1.85, "asymmetry": 0.86, "isotope": "105Pd", "quadrupole_coupling_size_MHz": 29.5, "highest_NQR_line_MHz": 7.98}, "Ga1": {"Vzz_1e21_V_per_m2": -2.91, "asymmetry": 0.0, "isotope": "69Ga", "quadrupole_coupling_size_MHz": 12.0, "highest_NQR_line_MHz": 6.01}, "Ga2": {"Vzz_1e21_V_per_m2": -2.32, "asymmetry": 0.0, "isotope": "69Ga", "quadrupole_coupling_size_MHz": 9.61, "highest_NQR_line_MHz": 4.8}, "Ga3": {"Vzz_1e21_V_per_m2": 1.19, "asymmetry": 0.25, "isotope": "69Ga", "quadrupole_coupling_size_MHz": 4.93, "highest_NQR_line_MHz": 2.49}, "Al": {"Vzz_1e21_V_per_m2": -1.53, "asymmetry": 0.0, "Vzz_axis": "along c", "isotope": "27Al", "quadrupole_coupling_size_MHz": 5.42, "highest_NQR_line_MHz": 1.63}}}, "ground_state": {"method": "r²SCAN", "program": "our DFT code", "energy_above_hull_meV_per_atom": 47, "magnetic_order": "none"}, "notes_on_the_results": {"notes": ["In 10²¹ V/m², Vzz comes out as +0.16 (asymmetry 0.00) at Pd1. That isn't given as a value, since it changes much with the k-points.", "By Löwdin's projections, Al's p orbital along the axis of Vzz holds 0.77 electrons, and the two across it 0.70 each on average. These counts move charge from anions to cations, so they compare only between sites with like neighbours, and to about 0.03 electron. In our tests an imbalance of under 0.2 electron followed the gradient poorly.", "The gradient at Pd2 is what is left of large parts that cancel. In our repeats of gradients over 0.3 × 10²¹ V/m² that passed our other checks, our DFT code's and VASP's sizes differed by over a quarter at 3 of 36 sites of Pd and 12 of 55 of Pt.", "At La, Pd2, Ga1, Ga2 and Ga3, a coarser mesh of k-points may change the gradient by up to a quarter, or by 0.04 × 10²¹ V/m² where it is small.", "Where the asymmetry is near 1, Vzz's sign and axis say little."]}, "run_times": {"this_property": ["Our DFT code, r²SCAN single point with electric field gradients, 2 runs (10 atoms): 20 s (968 k-points) and 29 s (1,960 k-points) on 16 vCPUs (AMD EPYC).", "Our DFT code, r²SCAN single point (10 atoms, 432 k-points): 44 s on 4 vCPUs (AMD EPYC).", "Together these used 16 vCPU-minutes."]}}